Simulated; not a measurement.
{"formula": "Mn2O3(OH)", "space_group": "Pmc2_1", "property": "electric field gradients and quadrupole couplings", "method": {"name": "r²SCAN+U (U = 1.7 eV on Mn)", "program": "dft", "known_error": "In our tests on 74 crystals, none a known magnet or with a U, 83 quadrupole couplings lay typically 10% from the measured ones, but small ones can be far off, and in four salts with nearly degenerate d orbitals Fe's Mössbauer splittings were mostly 1.6 to 3 times too large."}, "notes": ["The gradients are for atoms at rest. Vzz is the tensor's principal value of largest size. A coupling is the size of eQVzz/h, for the isotope's tabulated quadrupole moment Q (Stone, IAEA, INDC(NDS)-0833, 2021). A site's number counts its element's sites in the structure's order.", "The gradients are those of the magnetic state, whose order, uneven filling of the orbitals or slight distortion can give a site a gradient or an asymmetry that the structure's symmetry forbids. Where it makes a site's atoms differ, the largest is given. An NQR line leaves out the hyperfine field of that order, which would split it.", "Our tests had no ²H. Where water or a CH₃, NH₃ or NH₄ group turns, a measured coupling is an average, and can be far smaller.", "The remaining notes are on the crystal's structure and ground state.", "In our tests on oxides, the gap in r²SCAN with a U missed measured ones by 0.5 eV on average, and was about as often too wide as too narrow.", "r²SCAN+U can choose the wrong magnetic order, or give one to a crystal that really has none."], "caution": "Some of these results are doubtful; see the notes after them.", "structure": {"cell": {"a": 2.87, "b": 4.472, "c": 10.158}, "sites": [["Mn", "2a", 0, 0.2365, 0], ["Mn", "2b", 0.5, 0.2178, 0.2713], ["O", "2a", 0, 0.0245, 0.697], ["O", "2a", 0, 0.4534, 0.3276], ["O", "2b", 0.5, 0.0219, 0.9205], ["O", "2b", 0.5, 0.4085, 0.1018], ["H", "2a", 0, 0.2357, 0.7276]], "relaxed_in": "r²SCAN+U (U = 1.7 eV on Mn)", "starting_structure": "a calculated one from the Alexandria database"}, "values": {"sites": {"Mn1": {"Vzz_1e21_V_per_m2": -1.87, "asymmetry": 0.41, "Vzz_axis": "along a", "isotope": "55Mn", "quadrupole_coupling_size_MHz": 14.9, "highest_NQR_line_MHz": 4.34}, "Mn2": {"Vzz_1e21_V_per_m2": -2.92, "asymmetry": 0.39, "Vzz_axis": "towards a neighbouring O", "isotope": "55Mn", "quadrupole_coupling_size_MHz": 23.3, "highest_NQR_line_MHz": 6.79}, "O1": {"Vzz_1e21_V_per_m2": 7.59, "asymmetry": 0.73, "isotope": "17O", "quadrupole_coupling_size_MHz": 4.7, "highest_NQR_line_MHz": 1.3}, "O2": {"Vzz_1e21_V_per_m2": -8.22, "asymmetry": 0.3, "isotope": "17O", "quadrupole_coupling_size_MHz": 5.09, "highest_NQR_line_MHz": 1.5}, "O3": {"Vzz_1e21_V_per_m2": -7.06, "asymmetry": 0.83, "isotope": "17O", "quadrupole_coupling_size_MHz": 4.37, "highest_NQR_line_MHz": 1.19}, "O4": {"Vzz_1e21_V_per_m2": -5.43, "asymmetry": 0.92, "isotope": "17O", "quadrupole_coupling_size_MHz": 3.36, "highest_NQR_line_MHz": 0.901}, "H": {"Vzz_1e21_V_per_m2": 2.96, "asymmetry": 0.04, "isotope": "2H", "quadrupole_coupling_size_MHz": 0.204, "highest_NQR_line_MHz": 0.155}}}, "ground_state": {"method": "r²SCAN+U", "program": "dft", "energy_above_hull_meV_per_atom": 6, "magnetic_order": "antiferromagnetic"}, "notes_on_the_results": {"notes": ["By Löwdin's projections, Mn1's d orbitals hold 5.02 electrons, and dxy + dx²−y² − (dxz + dyz)/2 − dz² is +0.17, with z along the axis of Vzz; Mn2's d orbitals hold 4.97 electrons, and dxy + dx²−y² − (dxz + dyz)/2 − dz² is −0.06, with z along the axis of Vzz. These counts move charge from anions to cations, so they compare only between sites with like neighbours, and to about 0.03 electron. A positive imbalance makes Vzz more positive, but uneven p orbitals, which aren't counted, often outweigh it.", "Where the asymmetry is near 1, Vzz's sign and axis say little.", "The remaining notes are on the crystal's structure and ground state.", "The electrons with a U may settle in several states, and this is the lowest that a search found in this cell."]}, "run_times": {"this_property": ["r²SCAN+U single point with electric field gradients (14 atoms, 294 k-points, spin-polarised): 30 s on 16 vCPUs (Intel Xeon).", "r²SCAN+U single point (14 atoms, 294 k-points, spin-polarised): 71 s on 16 vCPUs (Intel Xeon).", "Together these used 27 vCPU-minutes."]}}